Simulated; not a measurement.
{"series": "Knocking atoms off bare TiN(111), ending in Ti, then modified (N replaced by 3 Cl: 3 in the cell, or 3.2 per nm²), along the normal", "what_changes": "the kicked atoms", "about": "These values are gathered from the members' own records, and the series may have further members that aren't given here. A pair of members is compared in the methods that have both. The methods disagree on it if two put it in opposite orders, each by more than any stated margin, and it's otherwise too close to tell if one is within that margin. Signs are counted likewise. A percentage is null where the mean size is within the margin. Agreement between methods doesn't show that they're right.", "quantities": [{"quantity": "the frozen removal energy, in eV", "methods_and_checks": ["In VASP, on few k-points. The energy to take the kicked atoms far away with every atom frozen, theirs and the slab's, as single points on the r²SCAN structure. The slab and the free atoms are each neutral, and each the lowest that a few starting spins led to. The other methods start from r²SCAN's electronic states, and only rVV10 has long-range dispersion. Nothing relaxes, so it's more than a desorption energy. It can't be measured."], "members": [{"member": "Cl from atom 96, with 3 bonds to Ti", "r²SCAN": 4.69, "r²SCAN+rVV10": 4.89, "PBEsol": 4.96, "RPBE": 3.99}, {"member": "Ti from atom 89, with 5 bonds to Cl and N", "r²SCAN": 6.5, "r²SCAN+rVV10": 6.84, "PBEsol": 8.14, "RPBE": 6.27}, {"member": "TiCl from atom 89, with 6 bonds to Cl, N and Ti", "r²SCAN": 6.89, "r²SCAN+rVV10": 7.42, "PBEsol": 8.46, "RPBE": 6.05}], "agreement": {"margin": 0.1, "all methods": {"on_each_member's_sign": {"agree": 3, "disagree": 0}, "on_each_pair's_order": {"agree": 2, "disagree": 1}}, "r²SCAN+rVV10 against r²SCAN": {"on_each_member's_sign": {"agree": 3, "disagree": 0}, "on_each_pair's_order": {"agree": 3, "disagree": 0}, "mean_difference": 0.357, "mean_absolute_difference_as_percent_of_the_mean_size": 5.9, "mean_absolute_difference_in_changes_between_members_as_percent_of_their_mean_size": 15.0}, "PBEsol against r²SCAN": {"on_each_member's_sign": {"agree": 3, "disagree": 0}, "on_each_pair's_order": {"agree": 3, "disagree": 0}, "mean_difference": 1.16, "mean_absolute_difference_as_percent_of_the_mean_size": 19.2, "mean_absolute_difference_in_changes_between_members_as_percent_of_their_mean_size": 62.3}, "RPBE against r²SCAN": {"on_each_member's_sign": {"agree": 3, "disagree": 0}, "on_each_pair's_order": {"agree": 2, "disagree": 1}, "mean_difference": -0.59, "mean_absolute_difference_as_percent_of_the_mean_size": 9.8, "mean_absolute_difference_in_changes_between_members_as_percent_of_their_mean_size": 27.7}}}]}